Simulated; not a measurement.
{"formula": "Ba2SeS", "space_group": "R-3m", "property": "point defect", "of": {"defect": "S on Se's site"}, "method": {"name": "HSE06 supercell at one k-point, with the atoms held where r²SCAN+rVV10 left them after a search in PBEsol, and corrected for its size", "program": "VASP 6.6.1, with our DFT code for the band gap and the permittivities, and pydefect 0.10.1 for the correction", "known_error": "This sort of defect wasn't checked systematically, but donors' levels deeper than 0.1 eV were 0.3 eV from measured ones on average, and anion vacancies' 0.5 eV; it binds localised holes less deeply than our study in r²SCAN, by up to 2 eV in the widest gaps."}, "notes": ["Charges from +2 to −2 were calculated, in a supercell of 48 atoms whose images lie 12.2 Å apart. There, at one mean-value k-point, away from Γ, VASP relaxed 16 defect structures with PBEsol, and then, with r²SCAN+rVV10, the best at each charge that the defect held. A relaxation stops, often at its first step in the second functional, once it is predicted to gain under 4 meV more in the first or 8 meV in the second, and that gain is counted. One that runs out of steps may have up to 50 meV left. The size correction (after Kumagai and Oba) uses a static permittivity of 12.3 to 12.4 by axis.", "An electron that might trap itself beside it wasn't sought. Only the nearest neighbours are listed, so longer bonds may be left out.", "The remaining notes are on the crystal's structure and ground state.", "The gap in r²SCAN+rVV10 is typically 20 to 30% too narrow, by our tests."], "caution": "Some of these results are doubtful; see the notes after them.", "structure": {"cell": {"a": 4.595, "c": 22.526}, "sites": [["Ba", "6c", 0, 0, 0.2473], ["Se", "3a", 0, 0, 0], ["S", "3b", 0, 0, 0.5]], "relaxed_in": "r²SCAN+rVV10", "starting_structure": "a calculated one from the Alexandria database"}, "values": {"host_band_gap_eV": 2.9, "stable_charges": [0], "transition_levels": []}, "ground_state": {"method": "r²SCAN+rVV10", "program": "our DFT code", "energy_above_hull_meV_per_atom": 4, "magnetic_order": "none"}, "notes_on_the_results": {"notes": ["VASP then ran HSE06 on two of the defect's structures and on the perfect cell, with the atoms held. Those are the states that were stable in r²SCAN or might become so, and the hybrid hasn't tested any other charge. The valence-band top is the perfect cell's highest level, moved by r²SCAN's step from its k-point to the true top, and the gap of 2.9 eV is HSE06's by our DFT code.", "The defect is neutral at every Fermi level, with no level found in the gap. No positive state was found to be stable in the gap (though the crossing (+1/0) lies only 0.31 eV inside the valence band). No negative state was found to be stable in the gap.", "Counting from the valence-band top, the study from r²SCAN+rVV10's energies, in the same gap, has (+1/0) at 0.01 eV. That study's energy at a charge of +1 isn't plain r²SCAN's, whose self-interaction tends to spread a carrier. The trapped hole's energy is taken from its orbital, as calculated in the same structure without that carrier.", "At a charge of 0, it has 6 Ba at 3.23 Å, where Se had 6 Ba at 3.29 Å.", "HSE06 often makes so wide a gap too narrow, by a few tenths of an eV or, in the widest, by over 2 eV, so levels may lie further from one edge or both than is given, and one just inside the true gap may be missed."]}, "run_times": {"this_property": ["Our DFT code, r²SCAN single point, 2 runs (4 atoms): 4 s (64 k-points) and 5 s (256 k-points) on 4 vCPUs (AMD EPYC).", "Our DFT code, r²SCAN single point with band energies, 2 runs (4 atoms, 64 k-points): 5 s (bands at 9 k-points) and 6 s (bands at 48 k-points) on 4 vCPUs (AMD EPYC).", "Our DFT code, HSE06 single point (4 atoms, 64 k-points): 10 s on 16 vCPUs (Intel Xeon).", "Our DFT code, r²SCAN single point with band energies (4 atoms, 196 k-points, bands at 4 k-points): 10 s on 4 vCPUs (Intel Xeon).", "Our DFT code, r²SCAN DFPT Γ-point phonons, permittivity and Born charges with their ground state (4 atoms, 108 k-points, further k-points of its own for the field's response): 57 s on 4 vCPUs (Intel Xeon).", "pydefect, finite-size charge corrections, 18 runs: 2 s each on 4 vCPUs (AMD EPYC), summing to 36 s.", "Its runs, timed or not, include those on the perfect crystal, and the semilocal search for the defect's structures."]}}